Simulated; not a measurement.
{"stack_from_the_bottom_up": "Mo(110) | about 3 O atoms per nm² | W(110)", "subject": "The electrical resistance and the adhesion of a join that holds foreign atoms, such as an etch, a precursor or the air leaves, as at the floor of a via in a chip's wiring.", "series": ["Mo(110) | about 3 O atoms per nm² | another conductor (what changes is that conductor, and with it the match of the lattices)", "W(110) | about 3 O atoms per nm² | another conductor (what changes is that conductor, and with it the match of the lattices)", "O between Mo(110) and W(110) (what changes is its amount)"], "method": {"structure": "Plane-wave PAW r²SCAN in our DFT code, at 0 K, with a smooth cutoff centred on 540 eV and no spin–orbit coupling. The slab has 81 atoms and 56 Å², with vacuum beyond it and a dipole correction. Its crystals share one plane lattice, at which each bulk was relaxed along the normal. Each lead's outer planes keep that bulk's spacing, and the upper ones move as one block. The rest was relaxed with 14 k-points in the plane and 0.2 eV of Gaussian smearing, without spin.", "search": "The learned potentials PET-MAD-XS and PET-MAD proposed forms, in 900 relaxations and short anneals. Those varied each crystal's translation and twin, the foreign atoms' places, and the number of each lead's atoms at its face (by whole formula units), which come from or go to its bulk. 4 of 4 independent searches ended within 0.01 J/m² of PET-MAD's lowest. r²SCAN relaxed 13 forms, and the lowest that kept both leads' crystals whole is given, whose start PET-MAD had put 0.03 J/m² over its own. The faces, their orientation and the repeat were chosen, and the foreign atoms were kept at the join and from forming a gas's molecules, so their loss wasn't tried.", "resistance": "Landauer transmission at zero bias between two semi-infinite perfect crystals, from plane-wave PAW DFT in our DFT code, in r²SCAN, PBEsol, LAK (the meta-GGA of Lebeda, Aschebrock and Kümmel) and PBEsol+SOC (with spin–orbit coupling), all on one structure. The junction's potential comes from a slab of 161 atoms, with about 15 Å or more of each crystal, k-points that span 38 Å or more, a Gaussian smearing of 0.1 eV and no search for lower electronic states. Each crystal's potential comes from a bulk run of its own. The plane waves fade out smoothly around 540 eV in r²SCAN, 510 eV in PBEsol, 570 eV in LAK and 510 eV in PBEsol+SOC. The conductance per area, G, is averaged over the electrons' energies at 300 K, with the atoms at rest, and is summed over 100 inequivalent k-points in r²SCAN, on a fixed mesh of 14×14. With G₁ and G₂ the perfect crystals' ballistic conductances, the specific resistance is 1/G − (1/G₁ + 1/G₂)/2, a formula that takes the arriving electrons' directions to be randomised. 1 fΩ m² is 10⁻¹⁵ Ω m².", "adhesion": "The work of separation is the least that was found for a cut at the join, with the foreign atoms free to take any place on either face, so a fast crack may need more. The leads' atoms only relax after each such move, though that can rebuild a face. None comes from or goes to the bulk on parting, so the faces keep any vacancies of the join. The potentials relaxed 693 partings, and r²SCAN their best 6. Those came from two independent searches, whose works differed by 0.01 J/m² (0.3%). They tried other places for the foreign atoms only in cuts that ran among them or within about a plane of the nearest, though then from any depth, and only relaxed the other cuts. Each half keeps the stack's plane lattice, and was shaken and relaxed by r²SCAN, with no other search for reconstructions. The energies are single points with 32 k-points and 0.15 eV of smearing, extrapolated to none, each with a search for lower electronic states, which tries other magnetic orders in r²SCAN only. PBEsol and RPBE use r²SCAN's structures, scaled evenly to their own mean volume of the two leads."}, "checks_and_errors": {"resistance": "This method missed its lab check. On sharp joins of 27 pairs of elemental metals, the main method differed from the resistances measured in cold, mostly sputtered multilayers by a factor of 1.8 on average, with 16 too high, and several off by over threefold. A magnet counted by a quarter of the sum of its two spins' resistances. Without the 4 pairs that mix most in those samples the mean factor was 1.6. Where two pairs' measurements differ by over 75%, it ordered them rightly 83% of the time. Through a layer of h-BN it was many orders of magnitude under the one measurement, whose transferred sheet may not have been in clean contact. We found no usable measurement for a conducting liner, a residue or a compound's join. As a second code, SIESTA with TBtrans repeated 88 of our smaller junctions in PBEsol, on the same structures and by the same formula. Of those, 53 had a liner or residue, and 81 were drawn at random. It gave no result on 2 more. It hadn't finished 2 more. Our DFT code's whole resistance differed from SIESTA's by a median 1.9%, and by at most 17%.", "adhesion": "Works of adhesion missed our lab check, on 12 similar pairs, nearly all with Cu. Clean cells at 0 K differed from the measurements, most of which were made hot, by 99% of their size on average (10 too high).", "our_tests_of_these_stacks": "In 12 stacks, longer leads with refined k-points moved the resistance by under 4%, but by 9% through graphene. In eight, denser k-points moved the work by under 1%. The structure is far less sure. Nearly tied forms have differed twofold in resistance. In ten such joins a repeat of 1.6 to 2 times the area, with nearly the same amount, changed the resistance by a median 11% and by up to 33%. It changed the work by a median 11% and by up to 43%, except that the weakest join's doubled. Those changes include any misses of the searches. In 12 drawn at random, a search of twice the effort from another seed ended over 0.01 J/m² lower twice and higher twice, by up to 0.09 J/m² (about 4% of a typical work). ", "limits": "A join with foreign atoms is in the lowest form that was found with the conductors' faces free to rearrange, and not as a process would leave it. Leads of one conductor are aligned or twinned, so their clean join has no ordinary grain boundary and little or no resistance, whereas two conductors' has its own. The repeat is too small for wide islands. Semilocal functionals can make an oxide or a halide conduct too well."}, "layers_in_r²SCAN": {"lower Mo": {"crystal": "bcc", "surface_cells": 8, "principal_strains_in_the_plane_percent": [0.3, 0.3], "strain_along_the_normal_percent": -0.3}, "O": {"atoms": {"O": 2}, "atoms_per_nm2": 3.5, "range_of_their_heights_A": 0.0}, "upper W": {"crystal": "bcc", "surface_cells": 8, "principal_strains_in_the_plane_percent": [-0.3, -0.3], "strain_along_the_normal_percent": 0.2, "least_angle_between_its_closest_rows_and_those_of_the_crystal_below_deg": 0}, "atoms_added_to_the_lower_and_the_upper_lead's_perfect_face": [-1, 0]}, "resistance": {"by_method": {"r²SCAN": {"specific_resistance_fOhm_m2": 0.624, "conductance_per_fOhm_m2": 0.5965, "perfect_crystal's_ballistic_conductance_per_fOhm_m2": {"lower Mo": 1.15, "upper W": 0.807}, "percent_of_channels_reflected": {"lower Mo": 48.3, "upper W": 26.1}, "percent_that_must_reflect_for_want_of_a_channel_at_the_same_wavevector_of_this_cell": {"lower Mo": 30.0, "upper W": 1.0}, "change_in_the_resistance_on_every_other_k_point_percent": -2.6}, "PBEsol": {"specific_resistance_fOhm_m2": 0.564, "conductance_per_fOhm_m2": 0.6461, "perfect_crystal's_ballistic_conductance_per_fOhm_m2": {"lower Mo": 1.19, "upper W": 0.888}, "percent_of_channels_reflected": {"lower Mo": 45.7, "upper W": 27.2}, "percent_that_must_reflect_for_want_of_a_channel_at_the_same_wavevector_of_this_cell": {"lower Mo": 27.0, "upper W": 2.0}, "change_in_the_resistance_on_every_other_k_point_percent": -2.8}, "LAK": {"specific_resistance_fOhm_m2": 0.745, "conductance_per_fOhm_m2": 0.524, "perfect_crystal's_ballistic_conductance_per_fOhm_m2": {"lower Mo": 1.11, "upper W": 0.7}, "percent_of_channels_reflected": {"lower Mo": 53.0, "upper W": 25.1}, "percent_that_must_reflect_for_want_of_a_channel_at_the_same_wavevector_of_this_cell": {"lower Mo": 38.0, "upper W": 1.0}, "change_in_the_resistance_on_every_other_k_point_percent": -3.8}, "PBEsol+SOC": {"specific_resistance_fOhm_m2": 0.705, "conductance_per_fOhm_m2": 0.5566, "perfect_crystal's_ballistic_conductance_per_fOhm_m2": {"lower Mo": 1.17, "upper W": 0.752}, "percent_of_channels_reflected": {"lower Mo": 52.5, "upper W": 26.0}, "percent_that_must_reflect_for_want_of_a_channel_at_the_same_wavevector_of_this_cell": {"lower Mo": 36.0, "upper W": 0.0}, "change_in_the_resistance_on_every_other_k_point_percent": -2.4}}, "range_across_methods_as_percent_of_their_mean": 27.4, "what_it_adds_to_a_via_of_10_by_10_nm_in_r²SCAN_ohm": 6.24}, "adhesion": {"the weakest cut": {"work_of_separation_J_m2": {"r²SCAN": 4.66, "PBEsol": 4.89, "RPBE": 3.86}, "O_atoms_on_each_half": {"lower": 0, "upper": 2}, "outer_layers_of_each_relaxed_half_ending_at_its_face": {"lower": "8 Mo / 8 Mo", "upper": "8 W / 7 Mo / 2 O"}, "work_functions_of_the_parted_faces_in_r²SCAN_eV": {"lower half": 4.62, "upper half": 4.56}}}, "other_low_forms": [{"r²SCAN_energy_over_the_given_form_J_m2": 0.0, "r²SCAN_specific_resistance_fOhm_m2": 0.637}, {"r²SCAN_energy_over_the_given_form_J_m2": 0.077, "atoms_added_to_the_lower_and_the_upper_lead's_perfect_face": [0, 0], "r²SCAN_specific_resistance_fOhm_m2": 0.817}], "with_copper_for_comparison": {"Cu(111) | about 3 O atoms per nm² | Cu(111)": {"specific_resistance_fOhm_m2": {"r²SCAN": 0.345, "PBEsol": 0.337, "LAK": 0.352}, "work_of_separation_J_m2": {"r²SCAN": 2.54, "PBEsol": 2.65, "RPBE": 1.66}}}, "bonds_and_charges_in_r²SCAN": {"O": {"its_atoms": {"O": {"atoms": 2, "mean_bader_charge_e": -1.2}}, "their_neighbours": {"O-O": {"shortest_A": 2.57}, "O-Mo": {"shortest_A": 2.04, "within_2.53_A": {"for_each_atom": 4.0, "mean_A": 2.16}}, "O-W": {"shortest_A": 2.16, "within_2.53_A": {"for_each_atom": 1.0, "mean_A": 2.16}}}, "the_leads'_atoms_that_it_touches_beyond_that_range": {"Mo": {"atoms": 8, "mean_bader_charge_e": 0.24}, "W": {"atoms": 2, "mean_bader_charge_e": 0.25}}}, "the leads' deeper relaxed planes": {"lower Mo": {"Mo": {"atoms": 14, "mean_bader_charge_e": 0.01}}, "upper W": {"W": {"atoms": 16, "mean_bader_charge_e": 0.01}}}, "net_bader_charge_e_per_nm2": {"O": -4.2}}, "notes": ["From the bottom up, the repeat's layers of atoms around the O are 8 Mo / 7 Mo + 2 O / 8 W, with 2.2 and 2.2 Å between their mean heights. The plane there that the fewest bonds between the leads' atoms cross has 93% as many as in the lower crystal, counting a bond as fading from 2.82 to 3.15 Å."], "structure": {"about": "The relaxed slab. Its first 16 atoms and its next 16 are perfect crystal, which the lower and the upper lead continue.", "cell_A": [[7.7401, 0.0, 0.0], [2.58, 7.2975, 0.0], [0.0, 0.0, 34.0]], "atoms_A": [["Mo", 5.16, 3.649, 8.722], ["Mo", 5.16, 6.385, 8.722], ["Mo", 2.58, 1.824, 8.722], ["Mo", 2.58, 4.561, 8.722], ["Mo", 0.0, 0.0, 8.722], ["Mo", 7.74, 2.737, 8.722], ["Mo", 7.74, 5.473, 8.722], ["Mo", 5.16, 0.912, 8.722], ["Mo", 6.45, 4.561, 6.5], ["Mo", 3.87, 0.0, 6.5], ["Mo", 3.87, 2.737, 6.5], ["Mo", 3.87, 5.473, 6.5], ["Mo", 1.29, 0.912, 6.5], ["Mo", 1.29, 3.649, 6.5], ["Mo", 9.03, 6.385, 6.5], ["Mo", 6.45, 1.824, 6.5], ["W", 1.291, 3.65, 24.315], ["W", 9.032, 6.387, 24.315], ["W", 6.451, 1.826, 24.315], ["W", 6.451, 4.562, 24.315], ["W", 3.871, 0.001, 24.315], ["W", 3.871, 2.738, 24.315], ["W", 3.871, 5.474, 24.315], ["W", 1.291, 0.914, 24.315], ["W", 7.741, 2.738, 26.561], ["W", 7.741, 5.474, 26.561], ["W", 5.161, 0.914, 26.561], ["W", 5.161, 3.65, 26.561], ["W", 5.161, 6.387, 26.561], ["W", 2.581, 1.826, 26.561], ["W", 2.581, 4.562, 26.561], ["W", 0.001, 0.001, 26.561], ["Mo", 6.521, 1.817, 15.372], ["Mo", 1.271, 3.578, 15.371], ["Mo", 8.894, 6.286, 15.361], ["Mo", 6.451, 4.561, 15.371], ["Mo", 3.801, 0.007, 15.372], ["Mo", 4.008, 2.836, 15.361], ["Mo", 3.89, 5.544, 15.371], ["Mo", 2.537, 1.794, 13.208], ["Mo", 2.581, 4.561, 13.16], ["Mo", 0.044, 0.031, 13.208], ["Mo", 7.715, 2.773, 13.119], ["Mo", 7.742, 5.474, 13.15], ["Mo", 5.161, 0.912, 13.16], ["Mo", 5.159, 3.648, 13.15], ["Mo", 5.186, 6.349, 13.119], ["Mo", 3.856, 2.727, 10.945], ["Mo", 3.863, 5.475, 10.941], ["Mo", 1.29, 0.912, 10.968], ["Mo", 1.298, 3.647, 10.941], ["Mo", 9.045, 6.395, 10.945], ["Mo", 6.45, 1.816, 10.941], ["Mo", 6.45, 4.561, 10.921], ["Mo", 3.871, 0.008, 10.941], ["W", 5.179, 6.361, 17.621], ["W", 2.545, 1.8, 17.528], ["W", 2.581, 4.561, 17.577], ["W", 0.037, 0.025, 17.528], ["W", 7.724, 2.762, 17.621], ["W", 7.743, 5.475, 17.594], ["W", 5.161, 0.912, 17.577], ["W", 5.16, 3.648, 17.594], ["W", 3.865, 5.474, 19.825], ["W", 1.291, 0.913, 19.809], ["W", 1.298, 3.649, 19.825], ["W", 9.041, 6.392, 19.819], ["W", 6.45, 1.819, 19.825], ["W", 6.452, 4.561, 19.842], ["W", 3.873, 0.007, 19.825], ["W", 3.862, 2.731, 19.819], ["W", 2.581, 4.562, 22.066], ["W", 0.002, 0.001, 22.064], ["W", 7.744, 2.734, 22.068], ["W", 7.741, 5.473, 22.063], ["W", 5.162, 0.913, 22.066], ["W", 5.162, 3.65, 22.063], ["W", 5.159, 6.39, 22.068], ["W", 2.581, 1.825, 22.064], ["O", 2.342, 1.656, 15.381], ["O", 0.24, 0.169, 15.381]]}, "run_times": ["r²SCAN relaxation of a bulk crystal, in our DFT code, 2 runs (1 atoms): 4 to 5 s each on 8 vCPUs (AMD EPYC).", "r²SCAN relaxation of the bulk crystals on their common plane lattice, in our DFT code (1 atoms): 26 s on 16 vCPUs (AMD EPYC).", "search for the stack's forms with the learned potentials PET-MAD-XS and PET-MAD, 4 runs (82 atoms): 757 to 1,440 s each on 16 vCPUs (AMD EPYC, Intel Xeon).", "r²SCAN relaxation of the stack, in our DFT code, 13 runs (80 to 82 atoms): 520 to 1,794 s each on 16 vCPUs (AMD EPYC 9755, Intel Xeon, Intel Xeon 6975P-C, Intel Xeon Platinum 8375C, Intel Xeon Platinum 8488C).", "r²SCAN single point of a strained bulk crystal, in our DFT code, 2 runs (1 atoms): 30 to 31 s each on 16 vCPUs (AMD EPYC).", "r²SCAN single point, in our DFT code, in which at least one calculation stopped for want of memory: 328 s on 16 vCPUs (AMD EPYC 9R45).", "r²SCAN single point, in our DFT code (81 atoms): 1,015 s on 32 vCPUs (AMD EPYC).", "r²SCAN single point, in our DFT code, 4 runs (32 to 82 atoms): 1,021 to 2,764 s each on 16 vCPUs (Intel Xeon, Intel Xeon 6975P-C, Intel Xeon Platinum 8375C).", "search for the weakest cut with the learned potentials PET-MAD-XS and PET-MAD, 2 runs (81 atoms): 172 to 277 s each on 16 vCPUs (AMD EPYC, Intel Xeon).", "r²SCAN relaxation of one of the parted halves, in our DFT code, 12 runs (32 to 49 atoms): 44 to 305 s each on 16 vCPUs (AMD EPYC, AMD EPYC 9755, Intel Xeon, Intel Xeon 6975P-C, Intel Xeon Platinum 8124M, Intel Xeon Platinum 8375C, Intel Xeon Platinum 8488C).", "PBEsol relaxation of a bulk crystal, in our DFT code (1 atoms): 7 s on 8 vCPUs (AMD EPYC).", "PBEsol relaxation of a bulk crystal, in our DFT code (1 atoms): 5 s on 16 vCPUs (AMD EPYC).", "PBEsol single point, in our DFT code, 3 runs (32 to 81 atoms): 509 to 1,587 s each on 16 vCPUs (AMD EPYC 9755, Intel Xeon).", "RPBE relaxation of a bulk crystal, in our DFT code (1 atoms): 6 s on 8 vCPUs (AMD EPYC).", "RPBE relaxation of a bulk crystal, in our DFT code (1 atoms): 6 s on 16 vCPUs (AMD EPYC).", "RPBE single point, in our DFT code, 3 runs (32 to 81 atoms): 298 to 821 s each on 16 vCPUs (AMD EPYC, Intel Xeon 6975P-C).", "r²SCAN transmission in our DFT code, 3 runs (161 to 162 atoms): 89 to 99 s each on one H100.", "PBEsol transmission in our DFT code (161 atoms): 86 s on one H100.", "LAK transmission in our DFT code (161 atoms): 95 s on one H100.", "PBEsol+SOC transmission in our DFT code (161 atoms): 443 s on one H100."]}